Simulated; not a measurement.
{"formula": "FrGdZnSe3", "space_group": "Cmcm", "property": "orbital make-up of the electronic states", "method": {"name": "r²SCAN+rVV10, with Löwdin's projections of the states", "program": "our DFT code", "known_error": "In our tests on 61 crystals, our DFT code and VASP agreed within 0.05 eV on a centre and 1 point on a share nine times in ten, but another choice of orbitals often changes a share by 10 to 60% of itself, and typically moves a centre by 0.1 eV, or by 0.3 for an early metal's d and 0.7 for a metal's p."}, "notes": ["Our DFT code projects the states on free atoms' orbitals, made orthogonal by Löwdin's method, and our own script averages over energy, so counts and shares are approximate.", "A shell's centre is the mean energy of the middle 80% of its filled states, over all its element's atoms, and its marks are the means around their 10% and 90% points. Its count includes its share of the bonds, so a formally empty shell has one too.", "In our tests against measurement (in arXiv:1505.05245 and arXiv:2007.11150), r²SCAN put the d states of Zn and Cd 1.6 to 3.2 eV too high.", "r²SCAN puts Gd's filled 4f states about 3 eV too high, and its empty ones too low.", "The shares of the highest filled and the lowest empty state are means over any states that are degenerate with them. Those within 0.3 eV can differ, since a flatter band nearby can outweigh that state.", "The rest of the states lies in shells that aren't named, such as most elements' outer s, or in no orbital, as between the atoms. At the lowest empty state it is so large that the named shells are a poor description. Most metals' empty p shells aren't projected on, so their neighbours' counts and shares take in part of that weight.", "The d shell of Gd is wide enough to take in part of the neighbours' states, so its weight in the filled states can be too high.", "These states are calculated without spin–orbit coupling, which would split Gd 4f and Se 4p.", "The remaining notes are on the crystal's structure and ground state.", "Nearly all the compounds of Fr from which the hull is built are copies of like elements' compounds, so a missing competing phase is likelier than usual.", "The gap in r²SCAN+rVV10 is typically 20 to 30% too narrow, by our tests.", "With spin–orbit coupling a gap in r²SCAN+rVV10 is usually too narrow, so it needn't be nearer the real one than the gap without.", "r²SCAN+rVV10 can choose the wrong magnetic order, or give one to a crystal that really has none."], "caution": "The crystal's structure or ground state is in some doubt; see the notes after the results.", "structure": {"cell": {"a": 4.167, "b": 16.111, "c": 11.011}, "sites": [["Fr", "4c", 0, 0.26, 0.25], ["Gd", "4a", 0, 0, 0], ["Zn", "4c", 0, 0.5406, 0.25], ["Se", "4c", 0, 0.948, 0.25], ["Se", "8f", 0, 0.3825, 0.5602]], "relaxed_in": "r²SCAN+rVV10", "starting_structure": "a guess, made by putting other elements into another crystal's structure, with its cell estimated from like compounds, by learned potentials and a fit to DFT's volumes"}, "values": {"filled_shells": {"Gd 5d": {"electrons_per_atom": 1.9, "centre_eV": null, "lower_mark_eV": null, "upper_mark_eV": -1.1}, "Gd 4f": {"electrons_per_atom": 7.1, "centre_eV": -4.32, "lower_mark_eV": -4.4, "upper_mark_eV": -4.2}, "Zn 3d": {"electrons_per_atom": 10.0, "centre_eV": -6.33, "lower_mark_eV": -6.5, "upper_mark_eV": -6.2}, "Se 4p": {"electrons_per_atom": 4.9, "centre_eV": -1.67, "lower_mark_eV": -3.7, "upper_mark_eV": -0.5}}, "shares_within_0.3_eV_of_the_valence_band_top_percent": {"Se 4p": 92, "Gd 4f": 3, "Zn 3d": 1, "Gd 5d": 1, "the rest": 3}, "shares_within_0.3_eV_of_the_conduction_band_bottom_percent": {"Gd 4f": 90, "Gd 5d": 5, "Se 4p": 1, "the rest": 3}, "shares_of_the_highest_filled_state_percent": {"Se 4p": 93, "Gd 4f": 4, "Zn 3d": 2, "the rest": 2}, "shares_of_the_lowest_empty_state_percent": {"Gd 5d": 34, "Se 4p": 8, "the rest": 58}}, "ground_state": {"method": "r²SCAN+rVV10", "program": "our DFT code", "energy_above_hull_meV_per_atom": 0, "magnetic_order": "antiferromagnetic"}, "notes_on_the_results": {"notes": ["Part of Gd 5d lies far down, among the s bands, which pull its lower mark down to −11.5 eV, and can pull its centre too, which comes out at −3.05 eV, so neither is given as a value.", "Energies are from the valence-band top, and states are counted down to −12 eV, or −17 for Gd 5d, Zn 3d and Se 4p. A shell may have gaps between its marks, so its centre is a mean and needn't be a level. Weight in a distant band can pull a mark far out, and the centre too.", "The remaining notes are on the crystal's structure and ground state.", "The ground state's band edges weren't searched for again with spin–orbit coupling, so its gap with that may be too wide."]}, "run_times": {"this_property": ["Our DFT code, r²SCAN+rVV10 single point with density of states (24 atoms, 3×3×3 k-mesh, 245-point k-mesh for the density of states, spin-polarised): 7.0 min on 16 vCPUs (Intel Xeon)."]}}